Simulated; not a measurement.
{"formula": "SrPtRuO6", "space_group": "P312", "property": "magnetic ordering temperature, exchange couplings and magnons", "method": {"name": "r²SCAN linear response, with a classical Monte Carlo", "program": "The DFT code and UppASD 6.0.2"}, "notes": ["These values belong to the calculated collinear order, which may well not be the real one, and another order would have others.", "The spins are turned slightly, with all the electrons free to relax, and the energy is mapped on E = −Σ J e·e over pairs of unit vectors, so a positive J favours parallel spins.", "The Curie–Weiss temperature is much rougher than an ordering temperature, and can have the wrong sign where couplings compete.", "A coupling's neighbours are the number of such pairs that an atom of its first site has, on average.", "The values leave out spin–orbit coupling.", "The remaining notes are on the crystal's structure and ground state.", "Without a U, r²SCAN can turn an insulating oxide or halide with moments into a metal.", "The magnetic orders were compared without spin–orbit coupling, which is strong on Ru, and can change which is lowest.", "r²SCAN can give a metal moments that are too large, or that the real one lacks, and can choose the wrong order."], "caution": "Some of these results are doubtful; see the notes after them.", "structure": {"cell": {"a": 5.238, "c": 5.268}, "sites": [["Sr", "1a", 0, 0, 0], ["Pt", "1d", "1/3", "2/3", 0.5], ["Ru", "1f", "2/3", "1/3", 0.5], ["O", "6l", 0.381, 0.0072, 0.2985]], "relaxed_in": "r²SCAN", "starting_structure": "a calculated one from the Alexandria database"}, "values": {"curie_temperature_K": 103, "mean_field_temperature_K": 134, "curie_weiss_temperature_K": 134, "model_keeps_the_order": true, "magnon_bandwidth_meV": 50, "spin_wave_stiffness_meV_Å2": 191, "exchange_stiffness_pJ_per_m": 1.2, "mean_spins_with_what_they_induce_μB": {"Ru": 2.0}, "chief_couplings": [{"pair": "Ru–Ru", "distance_Å": 5.24, "neighbours": 6, "J_meV": 4.44}, {"pair": "Ru–Ru", "distance_Å": 5.27, "neighbours": 2, "J_meV": -1.64}, {"pair": "Ru–Ru", "distance_Å": 7.43, "neighbours": 6, "J_meV": 0.64}, {"pair": "Ru–Ru", "distance_Å": 7.43, "neighbours": 6, "J_meV": 0.45}, {"pair": "Ru–Ru", "distance_Å": 9.07, "neighbours": 6, "J_meV": 0.6}]}, "ground_state": {"method": "r²SCAN", "program": "dft", "energy_above_hull_meV_per_atom": 34, "magnetic_order": "ferromagnetic"}, "notes_on_the_results": {"notes": ["An oxide or a halide without a gap is often a false metal, whose couplings can be far from the real crystal's.", "In this calculation it is a metal.", "All of one atom's couplings add up to: Ru +34.7 meV. The model fades them out between 12 and 24 Å, and each sum is of the faded ones, though the chief couplings are given whole.", "In the model this order is stable against every small turn, so no spiral, canting or other order lies lower.", "The magnons are from linear spin-wave theory without anisotropy. Their stiffness is the geometric mean of three principal values that run from 63 to 330 meV Å². The higher magnons would be broadened by the electrons' spin flips.", "The response is on a k-mesh of 1,000 points, with a smearing of 0.1 eV.", "A metal's distant couplings converge slowly. In our test on 142 metals of up to 16 atoms, by the force theorem, a k-mesh 1.5 times as fine, with the couplings faded out by 36 Å, changed the mean-field temperature by a median 1%. It changed those stiffnesses and magnon speeds that we would give as values by a median 3%, and one in ten by over 14%, and it reversed the order's stability against small turns in 9 of the metals.", "The remaining notes are on the crystal's structure and ground state.", "The Ru ions lie on a symmetry axis and, by a rough count from the net moment, may have their d level partly filled. Uniform strains that split it led to no clearly lower state, but no run started from a Jahn–Teller distortion that alternates from ion to ion. So r²SCAN could have missed a gap that needs such a distortion, or an order of the orbitals or charges."]}, "run_times": {"this_property": ["r²SCAN single point (9 atoms, 5×5×5 k-mesh, spin-polarised, light settings): 11 s on 4 vCPUs (AMD EPYC).", "r²SCAN single point with exchange couplings (9 atoms, 10×10×10 k-mesh, spin-polarised): 6.3 min on 8 vCPUs (Intel Xeon).", "UppASD, classical Heisenberg Monte Carlo temperature scan with the model's ground state and spin waves (1 spin and 226 couplings per cell, supercells of some thousands of spins): 2.9 min on 2 vCPUs (AMD EPYC).", "Together these used 57 vCPU-minutes."]}}